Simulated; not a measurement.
{"material": "amorphous SiO₂/largely crystalline HfO₂ with an oxide layer of Po, at 10.9×10¹⁴ cations/cm²", "family": "thinner and thicker dipole layers between amorphous silica and largely crystalline hafnia", "design": {"dopant": "Po", "codopant": null, "share": 50, "cations": 12}, "added_cations_1e14_per_cm2": {"Po": 10.88}, "method": "Learned potentials made this structure. NEP89 quenched the two films, and PET-MAD relaxed them, and then, with every mass set to 25 u, melted the middle of the stack at 5000 K, held it at 3200 K for 4.5 ps, cooled it to 1400 K in 9 ps and then to 100 K, and relaxed it. r²SCAN at 500 eV (PAW, Γ point, dipole correction) then relaxed it for up to 12 steps, towards 0.12 eV/Å. Atoms tagged 0 stayed where the potentials put them, and those tagged 2 moved as one body. The undoped stacks' and crystalline oxides' values were calculated beforehand in the DFT code, with the same PAW files. A threshold shift is the vacuum step of a blank, which is the same stack with a layer of HfO₂, less this stack's. The blank's layer has as many cations as this one. What HSE06 adds to the blank is taken from a blank with eight. No cell was tested for whether bonds still join the silica to the hafnia.", "check_against_measurements": "At this dose the method failed its check. With La, Al and Y, mean shifts from the blank were 0.37 V off, where predicting no shift gives 0.29, though the three came out in the measured order. From the stack with no layer, which wasn't the check's zero, they were 0.20 V off. The measured values were interpolated or scaled from other doses, and the other elements and quantities are unchecked at this one. No measured shift was compared for Po.", "limits": "There is no silicon channel, gate metal or fixed charge, and the layer was put at the interface by hand. The potentials have no explicit long-range electrostatics. PET-MAD's energies favour large dipoles more than r²SCAN's do, so it probably exaggerates differences between layers. The slab's free faces can set its gap. The melt's height is fixed by an assumed volume for each oxide, which the added thickness mostly repeats.", "note": "This is one small glass. Its step scatters from glass to glass by 0.6 to 1.2 V, depending on the layer, so only the mean of many is a prediction. A state's shares are as the DFT code divides it among the atoms, and another division would give other shares.", "zero_of_the_shifts": "The blank only adds HfO₂ to HfO₂, which should shift nothing, yet its vacuum step lies 0.41 ± 0.05 V from that of the stack with no layer, for an unknown cause. So the zero of these shifts is unsure by about that much, and those from the blank were mostly more negative than the measured ones.", "threshold_shift_of_all_cells_V": {"mean": -0.994, "standard_error": 0.062, "cells": 125, "mean_from_the_stack_with_no_layer": -0.578}, "r2SCAN": {"vacuum_step_hafnia_less_silica_eV": -0.644, "slab_gap_eV": 2.598, "highest_filled_state_shares": {"Si": 0.0, "O": 0.95, "Hf": 0.04, "Po": 0.01}, "lowest_empty_state_shares": {"Si": 0.0, "O": 0.47, "Hf": 0.06, "Po": 0.47}, "threshold_shift_V": -0.98, "largest_force_left_eV_per_angstrom": 1.02, "dopants": {"Po": {"effective_coordination_number": 3.65, "oxygen_bond_angstrom": 2.083, "share_of_its_oxygens_on_Si": 0.39, "share_of_its_oxygens_on_Hf": 0.55}}, "Si_O_Si_bridges": 35, "oxygens_on_one_Si": 26, "O_O_bonds": 0}, "structure_from_the_learned_potentials": {"cell_angstrom": [10.5, 10.5, 31.0], "elements": "Si Si O O O O Si Si O Si Si Si O O Si O O O O O Si Si Si O Si Si O O Si Si O Si O O O O O Si Si O O O O O O O O O O O Si O Si O O O Si O O O Si O O O O O O O O Si Si O O O O O Hf Hf Hf O O O Hf O O O O O Hf O Hf O Hf O O O O Hf O O Hf O Hf Hf Hf O O Hf Hf O Hf O O O O O Hf O O O O O Hf Hf Hf O Hf O Hf O O O O O O Hf O O O O O Hf O Hf Po O O O O O O O O O O O O Po O Po O Po Po O Po O O Po O Po O Po O O Po O Po O Po O", "tags": "111011101000100000101010100111110001000011100110010010100101111001100101112111111212122221212121122212221112112222121112212121122211112222221121111111111111111111111111111111111111", "positions_angstrom": [[0.661, 2.934, 15.481], [8.227, 0.962, 9.069], [1.732, 5.759, 9.463], [2.651, 1.291, 7.078], [0.561, 9.88, 14.935], [5.987, 1.125, 12.397], [4.801, 5.379, 11.755], [8.625, 1.405, 5.969], [0.356, 9.663, 11.914], [2.862, 2.906, 7.009], [1.826, 6.92, 8.362], [10.411, 3.842, 5.919], [4.425, 4.564, 10.426], [6.499, 3.457, 7.242], [7.624, 4.631, 7.286], [4.256, 3.054, 6.087], [7.015, 5.874, 6.462], [8.949, 10.359, 5.546], [8.873, 5.486, 22.002], [7.37, 8.236, 5.421], [6.992, 1.185, 13.686], [3.783, 0.12, 7.116], [0.953, 4.799, 10.531], [3.461, 9.398, 6.085], [3.774, 2.445, 15.818], [7.291, 8.768, 8.627], [8.755, 1.414, 7.612], [4.757, 10.095, 17.344], [0.203, 0.27, 10.67], [8.444, 3.952, 10.039], [0.191, 4.483, 15.568], [3.428, 3.335, 10.058], [2.096, 7.242, 5.216], [6.136, 8.044, 7.737], [7.091, 1.838, 5.483], [5.676, 7.844, 19.97], [9.135, 4.276, 6.832], [0.604, 6.722, 5.703], [6.324, 7.329, 6.273], [3.176, 3.6, 8.467], [4.297, 2.376, 17.353], [0.824, 2.357, 14.008], [8.0, 2.39, 9.84], [7.843, 4.937, 8.85], [9.776, 2.42, 5.337], [7.567, 8.095, 10.036], [1.783, 8.273, 9.301], [1.421, 3.504, 6.502], [3.222, 7.095, 7.538], [9.339, 0.093, 9.852], [3.409, 7.758, 6.06], [8.639, 8.682, 7.668], [9.416, 5.376, 16.11], [4.869, 7.239, 5.552], [5.855, 6.536, 11.33], [10.0, 7.893, 5.438], [8.78, 8.806, 6.019], [3.296, 9.58, 11.082], [7.026, 10.352, 8.875], [3.983, 1.873, 10.435], [1.506, 8.594, 15.31], [3.492, 6.143, 12.44], [1.425, 0.275, 9.613], [5.224, 0.85, 6.891], [3.758, 9.966, 8.577], [0.655, 5.849, 11.79], [6.385, 8.194, 15.869], [0.204, 5.249, 5.082], [0.657, 6.54, 7.32], [2.599, 9.678, 9.623], [5.748, 2.313, 6.37], [2.024, 3.646, 10.857], [6.009, 2.456, 22.152], [4.198, 7.304, 17.736], [7.812, 2.416, 25.912], [8.955, 10.124, 21.312], [4.941, 9.69, 15.31], [0.093, 4.14, 21.631], [4.906, 6.057, 20.938], [1.774, 7.494, 19.217], [5.345, 4.337, 12.833], [2.562, 5.921, 25.906], [7.328, 0.803, 21.624], [10.254, 2.419, 25.855], [3.456, 9.685, 19.59], [7.814, 5.915, 25.907], [2.555, 9.42, 25.91], [10.207, 7.672, 23.898], [8.958, 7.668, 25.485], [3.684, 7.597, 21.5], [6.372, 9.416, 24.385], [1.194, 5.795, 22.2], [8.959, 0.665, 25.487], [1.171, 9.271, 22.064], [7.485, 4.163, 24.096], [6.792, 2.523, 14.58], [8.542, 0.989, 13.296], [3.706, 0.667, 25.485], [4.958, 0.666, 23.9], [7.487, 0.664, 24.099], [5.512, 1.104, 18.447], [4.958, 7.665, 23.898], [3.706, 7.669, 25.482], [3.708, 4.168, 25.487], [7.483, 3.974, 21.348], [6.446, 9.574, 22.3], [7.012, 2.58, 19.785], [1.122, 5.921, 24.379], [10.449, 0.729, 13.34], [8.249, 7.396, 19.411], [6.372, 5.915, 24.384], [7.486, 7.667, 24.097], [4.958, 4.166, 23.902], [10.209, 0.667, 23.899], [10.254, 7.386, 20.607], [10.255, 5.92, 25.852], [10.417, 0.162, 17.358], [9.762, 1.394, 18.914], [3.88, 4.475, 21.156], [2.236, 7.671, 24.091], [2.237, 0.67, 24.094], [3.965, 2.233, 19.874], [6.371, 2.413, 24.385], [4.685, 9.424, 21.107], [1.119, 9.42, 24.38], [1.852, 0.184, 17.389], [2.854, 8.989, 17.927], [10.25, 9.42, 25.854], [1.122, 2.419, 24.382], [2.561, 2.42, 25.911], [6.728, 10.445, 14.697], [6.394, 5.752, 22.168], [4.365, 9.497, 13.396], [6.081, 0.175, 20.128], [4.997, 9.416, 25.853], [8.959, 4.164, 25.482], [5.003, 2.416, 25.859], [5.004, 5.92, 25.858], [7.807, 9.416, 25.918], [2.237, 4.169, 24.096], [8.535, 2.459, 22.081], [10.255, 7.642, 18.484], [10.208, 4.165, 23.897], [1.697, 7.475, 21.242], [8.167, 8.502, 14.996], [1.079, 2.501, 22.235], [10.187, 1.95, 16.339], [9.117, 4.035, 20.104], [3.664, 0.455, 21.743], [4.356, 3.834, 15.173], [4.092, 1.132, 14.977], [9.81, 5.921, 17.579], [7.198, 1.376, 17.512], [7.221, 7.608, 13.351], [3.085, 8.825, 15.663], [2.202, 2.914, 16.091], [7.898, 4.565, 11.431], [2.4, 2.976, 18.709], [1.427, 7.462, 14.116], [6.462, 7.005, 18.279], [3.186, 4.811, 18.244], [8.456, 7.436, 21.536], [3.958, 0.732, 12.344], [10.072, 4.177, 9.984], [1.96, 7.448, 12.142], [1.129, 8.0, 16.796], [0.201, 1.592, 11.57], [7.835, 6.755, 11.572], [6.181, 5.337, 19.454], [3.838, 2.5, 22.007], [0.266, 9.633, 19.205], [3.593, 5.76, 16.515], [1.292, 4.015, 20.013], [8.111, 4.411, 16.171], [6.387, 4.487, 14.679], [9.228, 8.981, 17.18], [8.461, 2.885, 18.309], [9.083, 6.612, 15.108], [0.308, 0.309, 20.928], [5.591, 5.487, 16.545]]}, "structure_after_r2SCAN": {"cell_angstrom": [10.5, 10.5, 31.0], "elements": "Si Si O O O O Si Si O Si Si Si O O Si O O O O O Si Si Si O Si Si O O Si Si O Si O O O O O Si Si O O O O O O O O O O O Si O Si O O O Si O O O Si O O O O O O O O Si Si O O O O O Hf Hf Hf O O O Hf O O O O O Hf O Hf O Hf O O O O Hf O O Hf O Hf Hf Hf O O Hf Hf O Hf O O O O O Hf O O O O O Hf Hf Hf O Hf O Hf O O O O O O Hf O O O O O Hf O Hf Po O O O O O O O O O O O O Po O Po O Po Po O Po O O Po O Po O Po O O Po O Po O Po O", "tags": "111011101000100000101010100111110001000011100110010010100101111001100101112111111212122221212121122212221112112222121112212121122211112222221121111111111111111111111111111111111111", "positions_angstrom": [[-0.21, 2.682, 15.911], [8.217, 0.98, 9.069], [1.712, 5.78, 9.476], [2.651, 1.291, 7.078], [-0.204, 9.338, 14.888], [5.412, 0.653, 12.505], [4.683, 5.462, 11.842], [8.625, 1.405, 5.969], [0.102, 9.398, 11.92], [2.862, 2.906, 7.009], [1.826, 6.92, 8.362], [10.411, 3.842, 5.919], [4.346, 4.442, 10.644], [6.499, 3.457, 7.242], [7.624, 4.631, 7.286], [4.256, 3.054, 6.087], [7.015, 5.874, 6.462], [8.949, 10.359, 5.546], [7.981, 5.119, 22.465], [7.37, 8.236, 5.421], [6.422, 0.796, 13.794], [3.783, 0.12, 7.116], [0.867, 4.884, 10.557], [3.461, 9.398, 6.085], [2.98, 2.212, 15.979], [7.291, 8.768, 8.627], [8.755, 1.414, 7.612], [4.035, 9.853, 17.484], [0.122, 0.162, 10.833], [8.393, 3.97, 10.056], [-0.634, 4.258, 15.874], [3.302, 3.321, 10.105], [2.096, 7.242, 5.216], [6.136, 8.044, 7.737], [7.091, 1.838, 5.483], [4.818, 7.644, 20.303], [9.135, 4.276, 6.832], [0.604, 6.722, 5.703], [6.324, 7.329, 6.273], [3.176, 3.6, 8.467], [3.494, 2.127, 17.52], [-0.356, 1.869, 14.549], [7.953, 2.4, 9.842], [7.843, 4.937, 8.85], [9.776, 2.42, 5.337], [7.618, 8.049, 10.016], [1.705, 8.318, 9.197], [1.421, 3.504, 6.502], [3.222, 7.095, 7.538], [9.355, 0.156, 9.856], [3.409, 7.758, 6.06], [8.639, 8.682, 7.668], [8.564, 5.104, 16.421], [4.869, 7.239, 5.552], [5.67, 6.604, 11.218], [10.0, 7.893, 5.438], [8.78, 8.806, 6.019], [3.337, 9.392, 11.034], [7.026, 10.352, 8.875], [3.728, 1.832, 10.574], [0.776, 8.202, 15.518], [3.341, 6.168, 12.454], [1.457, 0.252, 9.906], [5.224, 0.85, 6.891], [3.758, 9.966, 8.577], [0.534, 5.93, 11.772], [5.382, 7.82, 15.749], [0.204, 5.249, 5.082], [0.657, 6.54, 7.32], [2.581, 9.627, 9.604], [5.748, 2.313, 6.37], [1.89, 3.67, 10.86], [5.111, 2.039, 22.527], [3.283, 7.056, 18.008], [6.847, 1.968, 26.248], [7.979, 9.578, 21.821], [4.098, 9.49, 15.467], [-0.797, 3.788, 21.955], [4.01, 5.789, 21.218], [0.893, 7.379, 19.558], [5.424, 4.73, 13.062], [1.597, 5.473, 26.242], [6.4, 0.326, 22.098], [9.288, 1.971, 26.191], [2.853, 9.616, 19.677], [6.849, 5.467, 26.243], [1.59, 8.972, 26.246], [9.242, 7.224, 24.234], [7.993, 7.22, 25.821], [2.759, 7.351, 21.725], [5.406, 8.968, 24.721], [0.301, 5.403, 22.524], [7.994, 0.217, 25.823], [0.242, 8.895, 22.483], [6.519, 3.715, 24.431], [6.383, 2.277, 14.42], [7.91, 0.328, 13.345], [2.74, 0.219, 25.821], [3.992, 0.218, 24.236], [6.522, 0.216, 24.435], [4.57, 0.814, 18.77], [3.993, 7.217, 24.234], [2.74, 7.221, 25.818], [2.743, 3.72, 25.822], [6.583, 3.553, 21.822], [5.432, 9.122, 22.633], [5.926, 2.584, 20.098], [0.157, 5.473, 24.715], [9.845, 0.279, 13.478], [7.364, 7.087, 19.718], [5.407, 5.467, 24.72], [6.52, 7.22, 24.433], [3.992, 3.719, 24.238], [9.244, 0.219, 24.235], [9.356, 6.999, 20.953], [9.289, 5.472, 26.188], [9.441, 0.024, 18.07], [8.65, 1.167, 19.574], [2.957, 4.223, 21.45], [1.27, 7.224, 24.427], [1.272, 0.223, 24.429], [3.06, 1.984, 20.109], [5.406, 1.965, 24.721], [3.724, 9.186, 21.393], [0.154, 8.973, 24.716], [0.864, -0.112, 17.767], [2.01, 8.777, 18.166], [9.284, 8.973, 26.19], [0.157, 1.972, 24.718], [1.595, 1.972, 26.247], [5.966, 10.226, 14.928], [5.461, 5.343, 22.454], [3.322, 9.221, 13.563], [5.24, -0.036, 20.503], [4.031, 8.968, 26.188], [7.994, 3.717, 25.818], [4.037, 1.968, 26.195], [4.039, 5.472, 26.194], [6.842, 8.969, 26.254], [1.271, 3.722, 24.431], [7.687, 1.957, 22.375], [9.397, 7.418, 18.836], [9.243, 3.718, 24.232], [0.767, 7.143, 21.622], [7.296, 8.227, 15.197], [0.234, 2.139, 22.564], [9.506, 1.91, 17.11], [8.168, 3.776, 20.539], [2.633, 0.193, 22.011], [3.63, 3.506, 15.216], [3.272, 0.901, 15.113], [8.917, 5.737, 17.862], [6.312, 1.16, 17.928], [7.029, 7.852, 13.279], [2.265, 8.695, 15.985], [1.415, 2.709, 16.23], [7.802, 4.608, 11.407], [1.536, 2.745, 18.918], [1.089, 7.079, 14.339], [5.564, 6.895, 18.601], [2.27, 4.611, 18.508], [7.573, 7.027, 21.901], [3.468, 0.511, 12.305], [10.015, 4.186, 10.01], [1.795, 7.515, 12.447], [0.357, 7.588, 16.977], [0.058, 1.353, 11.917], [7.63, 6.741, 11.566], [5.166, 5.212, 19.616], [2.88, 2.217, 22.258], [-0.635, 9.458, 19.785], [2.823, 5.536, 16.806], [0.36, 3.57, 20.29], [7.338, 4.052, 16.559], [5.704, 4.108, 15.009], [8.507, 8.813, 17.624], [7.498, 2.686, 18.766], [8.032, 6.244, 15.365], [-0.763, -0.004, 21.571], [4.757, 5.207, 16.862]]}, "run_times": ["melt and quench of 2 cells with the learned potential PET-MAD, 64 runs (180 atoms): 2,282 to 5,614 s each on 4 vCPUs (AMD EPYC, Intel Xeon).", "r²SCAN relaxation, 125 runs (180 atoms): 620 to 2,383 s each on 16 vCPUs (AMD EPYC, Intel Xeon).", "HSE06 single point, 4 runs (180 atoms): 995 to 1,113 s each on 16 vCPUs (AMD EPYC)."]}